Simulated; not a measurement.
{"formula": "NbO2", "space_group": "I4_1/a", "property": "band gap", "method": {"name": "HSE06, without phonons or spin–orbit coupling, but for the values that name the coupling", "program": "dft", "known_error": "In our tests on 150 semiconductors to which it gave 1 to 4 eV, HSE06 missed the measured gap by 0.3 eV on average, and was up to about 1 eV too narrow in ionic ones."}, "notes": ["Coordinates of k are in the reciprocal axes of the conventional cell.", "The remaining notes are on the crystal's structure and ground state.", "A crystal with this formula and space group has been made, but this one began from another, predicted structure, and needn't have the same arrangement of atoms."], "structure": {"origin_choice": 2, "cell": {"a": 9.688, "c": 5.991}, "sites": [["Nb", "16f", 0.0115, 0.0078, 0.2767], ["O", "16f", 0.1027, 0.4012, 0.0078], ["O", "16f", 0.1094, 0.3851, 0.4868]], "relaxed_in": "r²SCAN", "starting_structure": "a calculated one from the Open Quantum Materials Database"}, "values": {"band_gap_eV": 1.28, "gap_type": "indirect", "valence_top_at": "zone-boundary point k = (0.5, 0, 0.5)", "conduction_bottom_at": "Γ", "least_direct_gap_eV": 1.57, "least_direct_gap_at": "Γ", "band_gap_with_spin_orbit_eV": 1.27}, "measured": ["Measured on NbO2 (distorted rutile (low-temperature tetragonal), I41/a): band gap 0.57 eV (film, 20 nm, FTIR reflectance and transmittance).", "Measured on NbO2 (distorted rutile, body-centred tetragonal, I41/a): band gap 0.85 eV (film, optical absorption).", "Measured on NbO2 (distorted rutile, body-centred tetragonal, I41/a): band gap 0.88 eV (film, resistance versus temperature)."], "ground_state": {"method": "r²SCAN", "program": "dft", "energy_above_hull_meV_per_atom": 0, "band_gap_eV": 0.51, "magnetic_order": "none"}, "notes_on_the_results": {"notes": ["The gap with spin–orbit coupling is HSE06's, less the 0.01 eV that the coupling takes from the gap in r²SCAN on this structure."]}, "run_times": {"this_property": ["HSE06 single point with band energies (24 atoms, 81 k-points, bands at 5 k-points): 60 s on 16 vCPUs (AMD EPYC).", "r²SCAN+SOC single point with band energies (24 atoms, 48 k-points, with a search for the band edges over many further k-points): 13 s on 16 vCPUs (AMD EPYC).", "Together these used 19 vCPU-minutes.", "Of these, the runs added for a study of the band edges with spin–orbit coupling (methods run: r²SCAN+SOC) used 3.5 vCPU-minutes.", "A calculation may also rest on runs that weren't added for it."]}}